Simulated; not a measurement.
{"formula": "NaY(CO3)F2", "space_group": "Pnma", "property": "refractive index and optical absorption", "method": {"name": "r²SCAN by independent particles, moved to HSE06's gap, without excitons, local fields, phonons or spin–orbit coupling", "program": "dft", "known_error": "In our tests on 54 crystals with direct gaps over 1.2 eV, it missed the refractive index measured below the gap by 3% on average, while Abbe numbers were about a quarter too high, and absorption near the edge was often only half the measured."}, "notes": ["Local fields, which are strong in a molecule or a molecular ion, would lower the index most along its bonds, and can halve the birefringence, though they hardly changed a carbonate's.", "The onsets share the error of HSE06's gap. In our tests on 19 crystals other than halides to which it gave over 6 eV, HSE06 missed the measured gap, mostly an edge of absorption, by 0.65 eV on average, and was usually too narrow.", "Coordinates of k are in the reciprocal axes of the conventional cell.", "The remaining notes are on the crystal's structure and ground state.", "The gap in r²SCAN is typically 20 to 30% too narrow, by our tests."], "structure": {"cell": {"a": 6.309, "b": 6.955, "c": 9.157}, "sites": [["Na", "4c", 0.1699, 0.25, 0.2178], ["Y", "4c", 0.0113, 0.25, 0.5773], ["C", "4c", 0.4579, 0.25, 0.5585], ["O", "4c", 0.1571, 0.25, 0.9567], ["O", "4c", 0.3346, 0.25, 0.447], ["O", "4c", 0.3672, 0.25, 0.6858], ["F", "8d", 0.0437, 0.5605, 0.6307]], "relaxed_in": "r²SCAN", "starting_structure": "a measured one from the Crystallography Open Database"}, "values": {"refractive_index_at_long_wavelengths": 1.56, "electronic_permittivity": 2.42, "refractive_index_at_589_nm": 1.57, "refractive_index_at_589_nm_by_polarisation": {"along a": 1.64, "along b": 1.48, "along c": 1.59}, "birefringence_at_long_wavelengths": 0.145, "birefringence_at_589_nm": 0.154, "abbe_number": 69, "onset_of_direct_absorption_at_1_per_μm_eV": 8.17, "onset_above_band_gap_eV": 0.83, "onset_of_direct_absorption_at_10_per_μm_eV": 8.27, "direct_absorption_at_589_nm_per_μm": 0, "efficiency_of_an_ideal_solar_cell_0.5_μm_thick_by_direct_absorption_percent": 0.0}, "measured": ["Measured: refractive index 1.622 (at 589 nm, greatest principal value).", "Measured: refractive index 1.457 (at 589 nm, least principal value).", "Measured: refractive index 1.543 (at 589 nm, middle principal value)."], "ground_state": {"method": "r²SCAN", "program": "dft", "energy_above_hull_meV_per_atom": 0, "magnetic_order": "none"}, "notes_on_the_results": {"notes": ["Every transition is moved up by 1.32 eV, which makes the least direct gap 7.53 eV, as in HSE06. The band gap in HSE06 is 7.34 eV, and without phonons nothing is absorbed between the two.", "The transition across r²SCAN's least direct gap, at a point near k = (0.33, 0, 0), is forbidden or nearly so: its Kane energy 2|p|²/m is under 0.01 eV. The first transition at that point whose mean Kane energy is 1 eV or more lies 0.93 eV higher.", "Direct absorption that is under 1 per μm, but can still matter in a thick piece, begins at the least direct gap of 7.53 eV.", "Some polarisation reaches 1 per μm at 8.11 eV, and at 8.65 eV all of them do, a spread of 0.54 eV. By axis, it is first reached at 8.19 eV along a, 8.65 eV along b and 8.11 eV along c.", "Up to 15 eV, the mean ε₂, smoothed, has peaks of 4.0 at 8.7 eV, 2.0 at 10.0 eV and 2.7 at 12.9 eV."]}, "run_times": {"this_property": ["HSE06 single point with band energies (32 atoms, 18 k-points, bands at 8 k-points): 47 s on 16 vCPUs (AMD EPYC).", "r²SCAN single point with independent-particle optics, 2 runs (32 atoms, 54 k-points): 41 s (1 k-point for the optics, 83 empty bands) and 17 min (115 empty bands) on 4 vCPUs (AMD EPYC).", "Together these used 83 vCPU-minutes."]}}